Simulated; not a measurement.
{"formula": "In7GaP8", "space_group": "F-43m", "property": "phonon-limited carrier mobility", "of": {"carriers": "electrons"}, "method": {"name": "Iterated Boltzmann equation with all phonons and electron–phonon matrix elements in PBEsol at the structure given, dipoles and quadrupoles included, on bands that our own script fitted to HSE06's, without spin–orbit coupling", "program": "ABINIT 10.8.3, and our DFT code for HSE06's bands", "known_error": "It leaves out defects, dopants and two-phonon scattering, and in our tests on ten mobilities it gave 0.7 to 3.2 times the measured value, and typically 1.7 times."}, "notes": ["The mobility is the ordered model's. Order can split the bands' edges, and scattering by disorder is left out, so the disordered alloy's may be several times lower.", "The permittivities are PBEsol's, with its gap widened by 0.86 eV, as much as HSE06 widens it between PBEsol's edges. 1/ε∞ − 1/ε₀, together with the polar phonons' energy, sets how strongly those of long wavelength scatter. The polar phonons that scatter most may lie below the highest. At shorter wavelengths the scattering keeps more of PBEsol's own screening."], "caution": "Some of these results are doubtful; see the notes after them.", "structure": {"cell": {"a": 11.661}, "sites": [["In", "4a", 0, 0, 0], ["In", "24g", 0.0004, 0.25, 0.25], ["Ga", "4b", 0.5, 0.5, 0.5], ["P", "16e", 0.3804, 0.3804, 0.3804], ["P", "16e", 0.875, 0.875, 0.875]], "relaxed_in": "r²SCAN+rVV10", "starting_structure": "an ordered model of a disordered alloy, made by putting other elements into a structure from the Materials Project or the Crystallography Open Database and relaxing it with the learned potential PET-OMat"}, "values": {"drift_mobility_300K_cm2_per_V_s": 4000, "weighted_mobility_300K_cm2_per_V_s": 130, "diffusion_coefficient_300K_cm2_per_s": 100, "momentum_relaxation_time_300K_fs": 250, "acoustic_branches_share_of_resistance_to_nearest_5_percent": 0, "conductivity_mass_300K_in_electron_masses": 0.11, "density_of_states_mass_of_all_valleys_300K_in_electron_masses": 0.099, "effective_density_of_states_300K_1e19_per_cm3": 0.078, "modelled_seebeck_coefficient_at_1e18_per_cm3_300K_microvolt_per_K": -160, "modelled_highest_power_factor_300K_microwatt_per_cm_K2": 14, "electronic_permittivity": 9.5, "static_permittivity": 12.4, "highest_phonon_energy_meV": 43}, "ground_state": {"method": "r²SCAN+rVV10", "program": "our DFT code", "energy_above_hull_meV_per_atom": 14, "magnetic_order": "none"}, "notes_on_the_results": {"notes": ["The electrons lie in one valley at Γ.", "The Seebeck coefficient and the power factor are from a model with these carriers alone, in which the conductivity is a power of the energy, fitted to the Boltzmann equation's solution. The power factor is the highest within the doping that the model covers, at about 9 × 10¹⁷ per cm³. The model leaves out scattering by dopants, screening by their carriers, and phonon drag. In our tests on 19 samples of seven crystals, within the doping that it covers, the model gave 0.3 to 1.4 times the measured Seebeck coefficients, and typically 0.8 times. It gave 1.2 to 6 times four measured power factors. With a third as many wavevectors the power factor is 21% higher.", "With PBEsol's own bands (conductivity mass 0.065 mₑ) and electronic permittivity (11.7), the mobility would be about 2.7 times as high. With a third as many wavevectors for the carriers, the mobility is 17% higher, so a finer mesh would probably lower it further.", "PBEsol's direct gap at the edge is only 0.55 eV, so it mixes the valence and conduction states too much, which tends to make the mobility too high.", "The remaining notes are on the crystal's structure and ground state.", "At its size, the gap in r²SCAN+rVV10 is typically 20 to 40% too narrow, by our tests, and can be under half the real one."]}, "run_times": {"this_property": ["ABINIT, PBEsol search for band valleys with its ground state (16 atoms): 29 min on 32 vCPUs (Intel Xeon).", "ABINIT, PBEsol DFPT electron–phonon coupling with its ground state and iterative Boltzmann mobilities (16 atoms, 2×2×2 q-mesh, k-meshes up to 76×76×76 near the band edge): 5.2 h on 60 vCPUs (Intel Xeon)."]}}